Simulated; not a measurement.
{"formula": "Cr2RhIr5", "space_group": "Amm2", "property": "orbital make-up of the electronic states", "method": {"name": "r²SCAN, with Löwdin's projections of the states", "program": "our DFT code", "known_error": "In our tests on 61 crystals, our DFT code and VASP agreed within 0.05 eV on a centre and 1 point on a share nine times in ten, but another choice of orbitals often changes a share by 10 to 60% of itself, and typically moves a centre by 0.1 eV, or by 0.3 for an early metal's d and 0.7 for a metal's p."}, "notes": ["Our DFT code projects the states on free atoms' orbitals, made orthogonal by Löwdin's method, and our own script averages over energy, so counts and shares are approximate.", "A shell's centre is the mean energy of the middle 80% of its filled states, over all its element's atoms, and its marks are the means around their 10% and 90% points. Its count includes its share of the bonds, so a formally empty shell has one too.", "Energies are from the Fermi level, and states are counted down to −12 eV, or −17 for Cr 3d. A shell may have gaps between its marks, so its centre is a mean and needn't be a level. Weight in a distant band can pull a mark far out, and the centre too.", "Densities of states are of both spins, and are converged to about 5%, except beside narrow peaks and in dips. Those at the Fermi level are averaged over about 0.1 eV, so beside a steep edge they take in its tail.", "The rest of the states lies in shells that aren't named, such as most elements' outer s, or in no orbital, as between the atoms. Most metals' empty p shells aren't projected on, so their neighbours' counts and shares take in part of that weight.", "These states are calculated without spin–orbit coupling, which would split Ir 5d.", "The remaining notes are on the crystal's structure and ground state.", "r²SCAN puts the magnetic metals Cr, Fe and Co too low in energy beside many of their compounds, so one that has been made can seem unstable, most of all where that element is among its competing phases.", "r²SCAN can give a metal moments that are too large, or that the real one lacks, and can choose the wrong order."], "structure": {"cell": {"a": 4.309, "b": 5.412, "c": 9.354}, "sites": [["Cr", "2a", 0, 0, 0], ["Cr", "2b", 0.5, 0, 0.3332], ["Rh", "2a", 0, 0, 0.4986], ["Ir", "2b", 0.5, 0, 0.8344], ["Ir", "4d", 0, 0.2479, 0.2503], ["Ir", "4e", 0.5, 0.249, 0.0823]], "relaxed_in": "r²SCAN", "starting_structure": "a calculated one from the Open Quantum Materials Database"}, "values": {"filled_shells": {"Cr 3d": {"electrons_per_atom": 5.0, "centre_eV": -2.47, "lower_mark_eV": -5.8, "upper_mark_eV": -0.5}, "Rh 4d": {"electrons_per_atom": 8.2, "centre_eV": -3.54, "lower_mark_eV": -6.2, "upper_mark_eV": -1.1}, "Ir 5d": {"electrons_per_atom": 7.8, "centre_eV": -3.93, "lower_mark_eV": -6.5, "upper_mark_eV": -1.2}}, "states_at_the_fermi_level_per_eV_per_atom": 0.76, "mean_states_per_eV_per_atom_in_ranges_from_the_fermi_level": {"−1.5 to 0 eV": 0.9, "−0.3 to 0 eV": 0.81, "0 to 0.3 eV": 0.8, "0 to 1.5 eV": 1.02}, "shares_at_the_fermi_level_percent": {"Ir 5d": 48, "Cr 3d": 32, "Rh 4d": 11, "the rest": 9}, "states_at_the_fermi_level_per_eV_per_atom_of_its_element": {"Cr 3d": 0.97, "Rh 4d": 0.66, "Ir 5d": 0.59}}, "ground_state": {"method": "r²SCAN", "program": "our DFT code", "energy_above_hull_meV_per_atom": 38, "magnetic_order": "ferromagnetic"}, "notes_on_the_results": {"notes": ["Within 1.5 eV of the Fermi level the density of states, per eV and atom and averaged over about 0.1 eV, is highest (1.25) at +0.80 eV. Within 1.5 eV of the Fermi level it is lowest (0.70) at −0.85 eV."]}, "run_times": {"this_property": ["Our DFT code, r²SCAN single point with density of states (8 atoms, 8×8×8 k-mesh, 2,940-point k-mesh for the density of states, spin-polarised): 2.5 min on 16 vCPUs (AMD EPYC)."]}}